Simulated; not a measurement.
{"material": "Fm-3m ZrC(100) on Cmcm TiSi₂(010)", "family": "joints between two conductors", "design": {"substrate": "TiSi2 Cmcm", "film": "ZrC", "fit": 1}, "method": "One abrupt interface between two stoichiometric slabs in vacuum, at 0 K, with the film strained to the substrate. Indices are on the axes of each space group's standard setting. Each crystal was relaxed beforehand in r²SCAN+rVV10 in VASP. The learned potential PET-MAD ranked its faces and endings, and with D3 chose the arrangement, and but for magnetic metals and some other magnets set the film's thinning and inner displacements and each slab's far face, which DFT holds as they are. r²SCAN+rVV10 in our DFT code (PAW, 480 eV, dipole correction) relaxed up to 6 Å on each side of the interface, and the same atoms of each slab alone, for up to three pairs of endings. The values are those of the pair with the highest work of separation less the cost of its two cuts, which is the potential's less what the bare slabs gain in DFT.", "check_against_measurements": {"summary": "The works were compared with published values for 30 pairs. The 6 pairs of solid elements, whose values rest on estimated surface energies, were 0.27 J/m² off (root mean square), but the 24 of a metal on a carbide, nitride or boride, mostly measured as liquid drops and then raised by 28% (the median by which the solid metals' calculated surface energies exceed their liquids' measured surface tensions), were 1.3 J/m² too high on average, and their differences hardly beat predicting none (1.15 against 1.26 J/m²). The work functions of 41 faces, nearly all of elements, were 0.31 eV off, and 0.11 eV too low on average. Works between other compounds, and the distance, are unchecked. About a fifth of the library was added after this comparison: most of its magnets, ordered alloys and semimetals, every crystal of over 24 atoms, and those with Pr, Nd or a noble gas.", "properties": {"work of separation": {"bar": "missed, with an error in a change of 1.18 J/m², against a bar of 0.45 and 1.44 for predicting no change", "least_change_taken_as_resolved": "1.45 J/m²"}, "contact potential": {"bar": "missed, with an error in a change of 0.41 eV, against a bar of 0.30 and 0.82 for predicting no change", "least_change_taken_as_resolved": "0.45 eV"}}}, "warnings": ["Nothing tests how far the two crystals would react in time, or whether this interface could be grown. Other faces, endings or oxygen contents can give very different values."], "substrate": {"formula": "TiSi2", "space_group": "Cmcm", "lattice_lengths_A": [3.522, 13.501, 3.563], "face": "(010)", "cells_in_the_ending": 1, "outer_planes_before_relaxing": "Si, Ti at 0.6 Å, Si₂ at 2.6 Å", "on_the_relaxed_bare_face": "each element's outermost atom lies at a depth of 0.0 Å for Si and 0.5 Å for Ti", "bare_work_function_eV": 4.25}, "film": {"formula": "ZrC", "space_group": "Fm-3m", "lattice_lengths_A": [4.705, 4.705, 4.705], "face": "(100)", "cells_in_the_ending": 1, "outer_planes_before_relaxing": "ZrC, ZrC at 2.4 Å", "on_the_relaxed_bare_face": "each element's outermost atom lies at a depth of 0.0 Å for C and 0.1 Å for Zr", "note": "The lattice lengths are the unstrained crystal's, and the bare levels the strained film's.", "bare_work_function_eV": 4.11}, "fit": "9 cells of ZrC(100) on 8 of TiSi₂(010), with [01-1] along [10-1], in 100.4 Å² and 186 atoms; the film is strained by +1.0% and −0.2% in the plane and +0.0% along its normal", "values": {"work_of_separation_J_per_m2": 2.38, "shortest_distance_across_A": 1.88, "contact_potential_eV": -0.13}, "standard_errors": {}, "definitions": {"work_of_separation_J_per_m2": "The energy to part the interface into two relaxed slabs, with the film still strained.", "shortest_distance_across_A": "The shortest distance between an atom of the substrate and one of the film.", "contact_potential_eV": "The film's work function less the substrate's, on the bare faces that join."}, "search": ["the learned potential PET-MAD, with D3's dispersion, relaxed 30 placings of 3 pairs of endings, and has a work of separation of 2.85 J/m² for this one", "TiSi₂ ends, before relaxing and in one cell of its face, in Si, Ti at 0.6 Å, Si₂ at 2.6 Å", "ZrC ends, before relaxing and in one cell of its face, in ZrC, ZrC at 2.4 Å"], "other_endings": ["in the same DFT with TiSi₂ ending in Ti, Si at 0.6 Å, Si at 2.2 Å, Ti at 2.8 Å, which ranks 0.14 J/m² behind: contact potential +0.17 eV and work of separation 2.35 J/m², with a bare work function of 3.94 eV for TiSi₂ and C–Si nearest across (its joined cell's furthest atom, of Si, moved 1.19 Å)", "in the same DFT with TiSi₂ ending in Si₂, Ti at 2.0 Å, Si at 2.6 Å, which ranks 0.58 J/m² behind: contact potential −1.16 eV and work of separation 1.91 J/m², with a bare work function of 5.28 eV for TiSi₂ and C–Si nearest across (its joined cell's furthest atom, of Si, moved 0.84 Å)"], "bonding": "shortest distance across 1.88 Å (C–Si, the film's atom first); contacts within 1.17 times their covalent radii and 0.7 Å of both atoms' shortest: C–Si 5.0 per nm² at 1.88–1.96 Å, C–Ti 4.0 per nm² at 2.63 Å, Zr–Si 7.0 per nm² at 2.64–2.97 Å, Zr–Ti 8.0 per nm² at 3.20–3.31 Å", "structure": {"cell_A": [[7.045, 7.127, 0.0], [-7.045, 7.127, 0.0], [0.0, 0.0, 38.4]], "symbols": "Si Ti Si Si Ti Si Si Ti Si Si Ti Si Si Ti Si Si Ti Si Si Ti Si Si Ti Si Si Ti Si Si Ti Si Si Ti Si Si Ti Si Si Ti Si Si Ti Si Si Ti Si Si Ti Si Si Ti Si Si Ti Si Si Ti Si Si Ti Si Si Ti Si Si Ti Si Si Ti Si Si Ti Si Si Ti Si Si Ti Si Si Ti Si Si Ti Si Si Ti Si Si Ti Si Si Ti Si Si Ti Si Zr C Zr C Zr C Zr C Zr C Zr C Zr C Zr C Zr C Zr C Zr C Zr C Zr C Zr C Zr C Zr C Zr C Zr C Zr C Zr C Zr C Zr C Zr C Zr C Zr C Zr C Zr C Zr C Zr C Zr C Zr C Zr C Zr C Zr C Zr C Zr C Zr C Zr C Zr C Zr C Zr C Zr C Zr C Zr C Zr C", "substrate_atoms": 96, "positions_from_the_learned_potential_A": [[-1.76, 4.45, 7.48], [-3.52, 6.23, 8.07], [-3.52, 4.46, 10.02], [-1.76, 6.24, 10.05], [-1.76, 4.45, 12.04], [-3.52, 6.24, 12.61], [-0.0, 4.45, 14.19], [-1.76, 6.24, 14.8], [-1.74, 4.44, 16.77], [-3.54, 6.27, 16.79], [-3.57, 4.42, 18.54], [-1.76, 6.24, 19.0], [-1.76, 8.02, 7.48], [-3.52, 9.8, 8.07], [-3.52, 8.02, 10.02], [-1.76, 9.8, 10.05], [-1.76, 8.02, 12.04], [-3.52, 9.8, 12.61], [-0.0, 8.02, 14.19], [-1.81, 9.8, 14.77], [-1.78, 8.04, 16.78], [-3.52, 9.8, 16.96], [-3.47, 7.97, 19.04], [-1.23, 9.8, 19.78], [-5.28, 8.02, 7.48], [0.0, 2.67, 8.07], [0.0, 0.89, 10.02], [1.76, 2.67, 10.05], [-5.28, 8.02, 12.04], [0.0, 2.67, 12.61], [-3.52, 8.02, 14.19], [1.76, 2.67, 14.91], [-5.28, 8.02, 16.95], [-0.0, 2.68, 16.95], [-0.05, 0.85, 19.03], [1.76, 2.67, 19.87], [1.76, 4.45, 7.48], [0.0, 6.23, 8.07], [0.0, 4.46, 10.02], [1.76, 6.24, 10.05], [1.76, 4.45, 12.04], [0.0, 6.24, 12.61], [3.52, 4.45, 14.19], [1.76, 6.18, 14.77], [1.76, 4.46, 16.95], [0.02, 6.21, 16.79], [-0.05, 4.5, 19.04], [1.77, 6.74, 19.77], [1.76, 8.02, 7.48], [0.0, 9.8, 8.07], [0.0, 8.02, 10.02], [1.76, 9.8, 10.05], [1.76, 8.02, 12.04], [0.0, 9.8, 12.61], [3.52, 8.02, 14.19], [1.76, 9.8, 14.7], [1.76, 8.0, 16.61], [-0.01, 9.8, 16.63], [0.05, 8.05, 18.54], [1.76, 9.8, 18.65], [1.76, 11.58, 7.48], [0.0, 13.36, 8.07], [0.0, 11.58, 10.02], [-5.28, 6.24, 10.05], [1.76, 11.58, 12.04], [0.0, 13.36, 12.61], [-3.52, 4.45, 14.19], [-5.28, 6.29, 14.77], [1.76, 11.6, 16.61], [0.02, 13.39, 16.79], [0.04, 11.54, 18.54], [-5.28, 5.74, 19.77], [-1.76, 11.58, 7.48], [3.52, 6.23, 8.07], [3.52, 4.46, 10.02], [5.28, 6.24, 10.05], [-1.76, 11.58, 12.04], [3.52, 6.24, 12.61], [-0.0, 11.58, 14.19], [5.29, 6.24, 14.8], [-1.78, 11.56, 16.77], [3.51, 6.21, 16.79], [3.57, 4.51, 19.04], [5.29, 6.24, 19.0], [5.28, 8.02, 7.48], [3.52, 9.8, 8.07], [3.52, 8.02, 10.02], [-1.76, 2.67, 10.05], [5.28, 8.02, 12.04], [3.52, 9.8, 12.61], [-0.0, 0.89, 14.19], [-1.71, 2.67, 14.77], [5.31, 8.04, 16.77], [3.53, 9.8, 16.63], [3.48, 8.05, 18.53], [-2.3, 2.67, 19.79], [1.76, 9.8, 30.84], [4.11, 9.79, 30.92], [4.11, 9.8, 28.56], [1.76, 9.8, 28.59], [1.76, 9.8, 26.24], [4.11, 9.8, 26.24], [4.1, 9.8, 23.87], [1.76, 9.8, 23.79], [1.76, 9.8, 21.46], [4.17, 9.8, 21.6], [-2.94, 5.04, 30.84], [-0.59, 5.04, 30.92], [-0.59, 5.05, 28.56], [-2.94, 5.04, 28.59], [-2.94, 5.05, 26.24], [-0.59, 5.05, 26.24], [-0.6, 5.06, 23.9], [-2.93, 5.06, 23.85], [-2.91, 5.08, 21.52], [-0.55, 5.0, 21.49], [-0.59, 7.42, 30.84], [1.76, 7.42, 30.92], [1.76, 7.42, 28.56], [-0.59, 7.42, 28.59], [-0.59, 7.42, 26.24], [1.76, 7.42, 26.24], [1.76, 7.43, 23.86], [-0.6, 7.41, 23.85], [-0.62, 7.39, 21.52], [1.76, 7.36, 21.58], [4.11, 7.42, 30.84], [6.46, 7.42, 30.92], [6.46, 7.42, 28.56], [4.11, 7.42, 28.59], [4.11, 7.42, 26.24], [6.46, 7.42, 26.24], [6.44, 7.41, 23.91], [4.12, 7.41, 23.85], [4.14, 7.4, 21.53], [6.5, 7.47, 21.49], [-0.59, 2.67, 30.84], [1.76, 2.67, 30.92], [1.76, 2.67, 28.56], [-0.59, 2.67, 28.59], [-0.59, 2.67, 26.24], [1.76, 2.67, 26.24], [1.76, 2.67, 24.0], [-0.6, 2.67, 23.94], [-0.52, 2.67, 21.74], [1.76, 2.67, 21.79], [1.76, 5.04, 30.84], [4.11, 5.04, 30.92], [4.11, 5.05, 28.56], [1.76, 5.04, 28.59], [1.76, 5.05, 26.24], [4.11, 5.05, 26.24], [4.12, 5.06, 23.9], [1.76, 5.05, 23.94], [1.76, 4.97, 21.74], [4.07, 5.0, 21.49], [-0.59, 12.17, 30.84], [1.76, 12.17, 30.92], [1.76, 12.17, 28.56], [-0.59, 12.17, 28.59], [-0.59, 12.17, 26.24], [1.76, 12.17, 26.24], [1.76, 12.17, 23.86], [-0.6, 12.18, 23.84], [-0.62, 12.21, 21.52], [1.76, 12.24, 21.58], [-5.29, 7.42, 30.84], [-2.94, 7.42, 30.92], [-2.94, 7.42, 28.56], [-5.29, 7.42, 28.59], [-5.28, 7.42, 26.24], [-2.94, 7.42, 26.24], [-2.92, 7.41, 23.9], [-5.28, 7.41, 23.94], [-5.29, 7.5, 21.74], [-2.98, 7.47, 21.5], [-2.94, 9.8, 30.84], [-0.59, 9.79, 30.92], [-0.59, 9.8, 28.56], [-2.94, 9.8, 28.59], [-2.94, 9.8, 26.24], [-0.59, 9.8, 26.24], [-0.58, 9.8, 23.87], [-2.93, 9.8, 23.95], [-3.01, 9.8, 21.74], [-0.64, 9.8, 21.6]], "relaxed_positions_A": [[-1.76, 4.45, 7.48], [-3.52, 6.23, 8.07], [-3.52, 4.46, 10.02], [-1.76, 6.24, 10.05], [-1.76, 4.45, 12.04], [-3.52, 6.24, 12.61], [0.0, 4.45, 14.19], [-1.76, 6.24, 14.79], [-1.74, 4.44, 16.8], [-3.53, 6.27, 16.79], [-3.57, 4.47, 18.56], [-1.76, 6.24, 19.15], [-1.76, 8.02, 7.48], [-3.52, 9.8, 8.07], [-3.52, 8.02, 10.02], [-1.76, 9.8, 10.05], [-1.76, 8.02, 12.04], [-3.52, 9.8, 12.61], [0.0, 8.02, 14.19], [-1.79, 9.8, 14.78], [-1.79, 8.03, 16.8], [-3.52, 9.8, 16.98], [-3.49, 7.94, 19.06], [-1.09, 9.8, 19.9], [-5.28, 8.02, 7.48], [0.0, 2.67, 8.07], [0.0, 0.89, 10.02], [1.76, 2.67, 10.05], [-5.28, 8.02, 12.04], [0.0, 2.67, 12.61], [-3.52, 8.02, 14.19], [1.76, 2.67, 14.9], [-5.28, 8.03, 16.97], [-0.0, 2.67, 16.98], [-0.03, 0.81, 19.06], [1.76, 2.67, 19.96], [1.76, 4.45, 7.48], [0.0, 6.23, 8.07], [0.0, 4.46, 10.02], [1.76, 6.24, 10.05], [1.76, 4.45, 12.04], [0.0, 6.24, 12.61], [3.52, 4.45, 14.19], [1.76, 6.2, 14.77], [1.76, 4.44, 16.97], [0.01, 6.2, 16.79], [-0.03, 4.53, 19.06], [1.76, 6.65, 19.78], [1.76, 8.02, 7.48], [0.0, 9.8, 8.07], [0.0, 8.02, 10.02], [1.76, 9.8, 10.05], [1.76, 8.02, 12.04], [0.0, 9.8, 12.61], [3.52, 8.02, 14.19], [1.76, 9.8, 14.69], [1.76, 8.0, 16.66], [-0.0, 9.8, 16.68], [0.05, 8.01, 18.56], [1.76, 9.8, 18.75], [1.76, 11.58, 7.48], [0.0, 13.36, 8.07], [0.0, 11.58, 10.02], [-5.28, 6.24, 10.05], [1.76, 11.58, 12.04], [0.0, 13.36, 12.61], [-3.52, 4.45, 14.19], [-5.28, 6.28, 14.77], [1.76, 11.6, 16.66], [0.01, 13.4, 16.79], [0.05, 11.59, 18.56], [-5.28, 5.82, 19.78], [-1.76, 11.58, 7.48], [3.52, 6.23, 8.07], [3.52, 4.46, 10.02], [5.28, 6.24, 10.05], [-1.76, 11.58, 12.04], [3.52, 6.24, 12.61], [0.0, 11.58, 14.19], [5.28, 6.24, 14.79], [-1.79, 11.57, 16.8], [3.51, 6.2, 16.79], [3.55, 4.53, 19.06], [5.28, 6.24, 19.15], [5.28, 8.02, 7.48], [3.52, 9.8, 8.07], [3.52, 8.02, 10.02], [-1.76, 2.67, 10.05], [5.28, 8.02, 12.04], [3.52, 9.8, 12.61], [0.0, 0.89, 14.19], [-1.73, 2.67, 14.78], [5.31, 8.03, 16.8], [3.52, 9.8, 16.68], [3.47, 8.01, 18.56], [-2.44, 2.67, 19.9], [1.76, 9.8, 30.96], [4.11, 9.8, 31.03], [4.11, 9.8, 28.67], [1.76, 9.8, 28.7], [1.76, 9.8, 26.35], [4.11, 9.8, 26.35], [4.1, 9.8, 23.98], [1.76, 9.8, 23.89], [1.76, 9.8, 21.59], [4.15, 9.8, 21.72], [-2.94, 5.05, 30.96], [-0.59, 5.05, 31.03], [-0.59, 5.05, 28.67], [-2.94, 5.05, 28.7], [-2.94, 5.05, 26.35], [-0.59, 5.05, 26.35], [-0.6, 5.06, 24.03], [-2.94, 5.06, 23.94], [-2.91, 5.07, 21.63], [-0.55, 5.0, 21.59], [-0.59, 7.42, 30.96], [1.76, 7.42, 31.03], [1.76, 7.43, 28.67], [-0.59, 7.42, 28.7], [-0.59, 7.42, 26.35], [1.76, 7.42, 26.35], [1.76, 7.42, 23.98], [-0.59, 7.41, 23.94], [-0.61, 7.4, 21.63], [1.76, 7.35, 21.6], [4.11, 7.42, 30.96], [6.46, 7.42, 31.03], [6.46, 7.43, 28.67], [4.11, 7.42, 28.7], [4.11, 7.42, 26.35], [6.46, 7.42, 26.35], [6.44, 7.41, 24.03], [4.11, 7.41, 23.94], [4.13, 7.4, 21.63], [6.49, 7.47, 21.59], [-0.59, 2.67, 30.96], [1.76, 2.67, 31.03], [1.76, 2.67, 28.67], [-0.59, 2.67, 28.7], [-0.59, 2.67, 26.35], [1.76, 2.67, 26.35], [1.76, 2.67, 24.08], [-0.6, 2.67, 24.02], [-0.53, 2.67, 21.8], [1.76, 2.67, 21.86], [1.76, 5.05, 30.96], [4.11, 5.05, 31.03], [4.11, 5.05, 28.67], [1.76, 5.05, 28.7], [1.76, 5.05, 26.35], [4.11, 5.05, 26.35], [4.12, 5.06, 24.03], [1.76, 5.06, 24.03], [1.76, 4.96, 21.8], [4.07, 5.0, 21.59], [-0.59, 12.17, 30.96], [1.76, 12.17, 31.03], [1.76, 12.18, 28.67], [-0.59, 12.17, 28.7], [-0.59, 12.18, 26.35], [1.76, 12.18, 26.35], [1.76, 12.18, 23.98], [-0.59, 12.19, 23.94], [-0.61, 12.2, 21.63], [1.76, 12.25, 21.61], [-5.29, 7.42, 30.96], [-2.94, 7.42, 31.03], [-2.94, 7.43, 28.67], [-5.29, 7.42, 28.7], [-5.28, 7.42, 26.35], [-2.94, 7.42, 26.35], [-2.92, 7.41, 24.03], [-5.28, 7.41, 24.03], [-5.28, 7.51, 21.8], [-2.97, 7.47, 21.59], [-2.94, 9.8, 30.96], [-0.59, 9.8, 31.03], [-0.59, 9.8, 28.67], [-2.94, 9.8, 28.7], [-2.94, 9.8, 26.35], [-0.59, 9.8, 26.35], [-0.58, 9.8, 23.98], [-2.93, 9.8, 24.02], [-3.0, 9.8, 21.8], [-0.63, 9.8, 21.72]], "largest_force_eV_per_A": 0.06}, "run_times": ["structure search with the learned potential PET-MAD and D3 (186 atoms): 307 s on 16 vCPUs (AMD EPYC).", "r²SCAN+rVV10 relaxation of a slab in our DFT code, 7 runs (90 to 186 atoms): 65 to 869 s each on 16 vCPUs (AMD EPYC, Intel Xeon).", "r²SCAN+rVV10 single point of a slab in our DFT code, 7 runs (90 to 186 atoms): 80 to 634 s each on 16 vCPUs (AMD EPYC, Intel Xeon)."]}